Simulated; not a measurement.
{"material": "amorphous Si₈₉Ca₁₁ oxide", "family": "silicate glasses and oxynitrides", "design": {"base": "Si", "second": "Ca", "second_percent": 11, "third": null, "third_percent": 0, "fourth": null, "fourth_percent": 0, "nitrogen": 0}, "nominal_atomic_percent": {"Ca": 3.81, "O": 65.4, "Si": 30.8}, "method": "One cell of this glass, which learned potentials quenched from the melt and DFT then relaxed. One cell's values scatter about the glass's. Springs kept the hot anions from pairing. So fast a quench leaves more disorder than a real glass has, and the composition may really crystallise or unmix. VASP then calculated the cells in r²SCAN+rVV10 at one k-point, without spin. A cell counts as relaxed if no force is over 0.15 eV/Å. A learned potential proposes how the ions follow a strain or a field, and directions in which it slides are pinned. That can leave one cell's modulus a fifth too high. The moduli are Voigt's averages, an upper bound. Neighbours are counted within 1.32 times the cation's usual distance to its three nearest anions, and their means are over the cations. The mean bond length averages each kind of bond's median. The formation energy is from the elements' crystals and molecules, whose runs had their own cutoff and k-meshes, with no correction. The electrons' responses are plain r²SCAN's. The spectrum is of independent electrons on a finer mesh, with the empty bands raised by HSE06's shift. Tauc's line is fitted where α is 30,000 to 200,000 per cm, and no gap is given where it ends well below the cells' lowest transitions. The index is at 633 nm, from ε∞ in a finite field, with that spectrum's dispersion.", "check_against_measurements": {"summary": "Against measurements on dense films and bulk glasses of oxides and oxynitrides, this method's mean error, and its root-mean-square error in a change, were: density 1% low and 5% (45 cases); Young's modulus 18% low and 21% (29 cases); index 1% high and 3% (34 cases); dielectric constant κ 3% low and 37% (76 cases); Tauc gap 13% low and 23% (31 cases, and 1 with no value). Over amorphous materials of all sorts, they were 1% high and 2% for 50 bond lengths, and 1% high and 13% for 53 coordination numbers. No formation energy or thermal conductivity was compared.", "properties": {"density": {"bar": "met", "least_change_taken_as_resolved": "12%"}, "Young's modulus": {"bar": "missed, with an error in a change of 21% (23% among films), against a bar of 11% and 64% for predicting no change", "least_change_taken_as_resolved": "26%"}, "refractive index": {"bar": "missed, with an error in a change of 4.1% among films, against a bar of 3.5% and 19% for predicting no change", "least_change_taken_as_resolved": "7%"}, "dielectric constant κ": {"bar": "missed, with an error in a change of 37% (45% among films), against a bar of 15% and 90% for predicting no change", "least_change_taken_as_resolved": "57%"}, "Tauc gap": {"bar": "missed, with an error in a change of 23%, against a bar of 9% and 39% for predicting no change", "least_change_taken_as_resolved": "26%"}, "mean bond length": {"bar": "missed, with an error in a change of 2.7% among films, against a bar of 2% and 22% for predicting no change", "least_change_taken_as_resolved": "4%"}, "mean coordination number": {"bar": "missed, with an error in a change of 13% (15% among films), against a bar of 10% and 69% for predicting no change", "least_change_taken_as_resolved": "17%"}}}, "atoms_in_the_cell": {"Ca": 4, "O": 66, "Si": 31}, "density_g_per_cm3": 2.389, "youngs_modulus_gpa": 61.277, "mean_coordination": 4.143, "mean_bond_length_angstrom": 1.745, "formation_energy_ev_per_atom": -3.019, "static_dielectric_constant": 4.87, "refractive_index": 1.509, "tauc_gap_ev": 7.165, "bulk_modulus_gpa": 32.759, "shear_modulus_gpa": 25.784, "electronic_dielectric_constant": 2.25, "hse06_gap_between_levels_at_gamma_ev": 5.747, "failures": [], "structure_from_the_learned_potential": {"cubic_cell_side_angstrom": 11.4, "positions_angstrom": {"Ca": [[6.792, 3.292, 1.377], [5.56, 6.239, 2.882], [2.386, 9.782, 10.909], [11.329, 4.031, 8.157]], "O": [[10.436, 4.438, 3.451], [8.815, 11.254, 4.553], [7.198, 7.35, 0.89], [2.953, 7.178, 10.754], [7.985, 6.296, 10.029], [6.012, 1.263, 7.064], [0.578, 4.801, 5.526], [4.108, 5.382, 8.921], [3.225, 0.165, 9.995], [10.593, 6.805, 4.564], [11.384, 2.246, 2.344], [8.631, 10.887, 9.293], [2.313, 6.682, 6.407], [5.47, 7.126, 10.265], [9.722, 2.856, 7.281], [0.784, 0.478, 0.269], [8.325, 7.37, 3.264], [2.582, 9.209, 6.252], [8.497, 9.745, 1.519], [2.703, 2.546, 11.291], [2.379, 4.198, 7.178], [9.612, 4.276, 10.062], [3.63, 2.666, 8.877], [7.301, 3.34, 5.993], [7.353, 10.406, 6.576], [3.159, 4.862, 4.702], [1.846, 4.437, 9.665], [4.244, 0.332, 2.772], [8.941, 2.312, 3.574], [7.377, 8.83, 10.13], [9.267, 4.951, 5.805], [7.877, 4.585, 8.125], [0.268, 3.775, 0.148], [10.48, 11.297, 2.074], [10.969, 6.169, 7.925], [5.082, 4.034, 3.019], [9.008, 8.776, 5.409], [2.914, 0.149, 5.029], [10.413, 8.973, 3.211], [11.292, 7.137, 10.355], [5.969, 9.876, 2.16], [7.595, 5.198, 2.14], [3.711, 7.901, 8.35], [2.53, 4.98, 0.783], [7.514, 0.666, 2.236], [10.05, 8.679, 8.658], [1.634, 0.331, 2.765], [4.758, 2.944, 5.453], [9.913, 10.701, 6.988], [6.631, 1.344, 4.517], [6.874, 11.103, 11.314], [4.135, 9.445, 4.025], [4.803, 10.39, 6.476], [1.179, 8.256, 8.318], [9.338, 3.295, 1.207], [2.937, 2.468, 3.648], [3.408, 9.651, 1.349], [10.21, 1.79, 10.587], [1.177, 1.765, 9.373], [9.834, 6.673, 1.178], [1.136, 7.135, 1.238], [3.8, 6.905, 1.947], [10.894, 9.067, 0.655], [6.04, 10.721, 8.822], [7.072, 3.856, 10.691], [11.193, 10.946, 9.388]], "Si": [[0.413, 0.771, 1.851], [2.799, 1.656, 9.883], [10.165, 3.298, 11.202], [7.171, 10.667, 1.448], [2.43, 8.012, 7.318], [11.164, 7.477, 8.75], [8.586, 3.857, 6.844], [8.007, 1.008, 3.765], [4.372, 10.101, 2.501], [8.791, 10.305, 5.884], [10.045, 3.091, 2.69], [2.663, 6.603, 0.923], [0.1, 0.889, 10.22], [6.164, 2.25, 5.795], [1.842, 3.918, 11.232], [11.12, 7.438, 0.512], [7.21, 10.401, 9.884], [8.01, 4.688, 9.729], [9.567, 7.961, 4.144], [7.003, 7.377, 10.669], [3.618, 10.132, 5.42], [2.94, 0.865, 3.566], [6.035, 11.058, 7.242], [3.099, 4.167, 8.628], [10.54, 5.229, 4.88], [4.032, 3.58, 4.13], [9.942, 10.279, 8.563], [2.115, 5.178, 5.892], [8.325, 6.568, 1.817], [4.057, 6.88, 9.574], [10.065, 9.768, 1.866]]}}, "structure_relaxed_by_dft": {"cubic_cell_side_angstrom": 11.32, "positions_angstrom": {"Ca": [[6.7, 3.266, 1.355], [5.555, 6.206, 2.929], [2.281, 9.665, 10.74], [11.29, 3.937, 8.054]], "O": [[10.373, 4.46, 3.396], [8.805, 11.195, 4.526], [7.132, 7.222, 0.938], [2.94, 7.111, 10.674], [7.99, 6.305, 9.963], [5.885, 1.258, 7.043], [0.566, 4.723, 5.509], [4.13, 5.352, 8.844], [3.189, 0.115, 9.874], [10.587, 6.79, 4.573], [11.302, 2.244, 2.352], [8.591, 10.831, 9.225], [2.283, 6.649, 6.357], [5.463, 7.11, 10.182], [9.624, 2.833, 7.215], [0.811, 0.501, 0.279], [8.29, 7.295, 3.286], [2.523, 9.186, 6.217], [8.394, 9.65, 1.503], [2.705, 2.502, 11.209], [2.402, 4.163, 7.115], [9.553, 4.245, 9.966], [3.655, 2.635, 8.812], [7.194, 3.333, 5.967], [7.353, 10.401, 6.566], [3.125, 4.866, 4.629], [1.868, 4.408, 9.597], [4.167, 0.328, 2.688], [8.866, 2.333, 3.577], [7.365, 8.815, 10.177], [9.169, 4.93, 5.724], [7.808, 4.612, 8.05], [0.281, 3.739, 0.151], [10.356, 11.236, 2.001], [10.897, 6.074, 7.851], [5.037, 4.01, 2.955], [8.955, 8.724, 5.401], [2.938, 0.202, 5.015], [10.344, 8.927, 3.179], [11.227, 7.018, 10.289], [5.867, 9.786, 2.08], [7.571, 5.096, 2.215], [3.69, 7.869, 8.281], [2.549, 4.937, 0.807], [7.446, 0.657, 2.247], [9.955, 8.58, 8.618], [1.563, 0.284, 2.808], [4.668, 2.922, 5.386], [9.925, 10.628, 6.952], [6.57, 1.306, 4.525], [6.824, 11.117, 11.235], [4.035, 9.375, 3.955], [4.815, 10.241, 6.387], [1.154, 8.193, 8.284], [9.259, 3.267, 1.186], [2.867, 2.474, 3.563], [3.292, 9.558, 1.275], [10.135, 1.762, 10.495], [1.178, 1.76, 9.282], [9.779, 6.577, 1.196], [1.147, 7.08, 1.257], [3.834, 6.88, 1.938], [10.799, 8.98, 0.619], [5.986, 10.607, 8.77], [7.0, 3.896, 10.612], [11.161, 10.822, 9.357]], "Si": [[0.392, 0.766, 1.852], [2.804, 1.62, 9.794], [10.097, 3.272, 11.11], [7.088, 10.603, 1.433], [2.396, 7.978, 7.269], [11.071, 7.377, 8.695], [8.498, 3.852, 6.782], [7.951, 1.014, 3.762], [4.267, 10.009, 2.419], [8.777, 10.262, 5.862], [9.961, 3.097, 2.672], [2.679, 6.566, 0.936], [0.12, 0.876, 10.151], [6.068, 2.234, 5.768], [1.856, 3.886, 11.166], [11.052, 7.35, 0.519], [7.17, 10.363, 9.834], [7.966, 4.7, 9.651], [9.532, 7.918, 4.14], [6.983, 7.341, 10.639], [3.583, 10.069, 5.368], [2.893, 0.868, 3.529], [5.985, 10.973, 7.196], [3.121, 4.135, 8.564], [10.472, 5.207, 4.846], [3.971, 3.568, 4.054], [9.9, 10.185, 8.521], [2.098, 5.145, 5.842], [8.283, 6.466, 1.856], [4.053, 6.848, 9.5], [9.967, 9.696, 1.822]]}}, "run_times": ["melt and quench on the learned potential PET-MAD-S 1.6 (with VASP's single points, to correct its pressure), 6 runs (99 to 101 atoms): 4,015 to 10,572 s each on 4 vCPUs (AMD EPYC).", "r²SCAN+rVV10 relaxation in VASP, 6 runs (99 to 101 atoms): 356 to 1,188 s each on 16 vCPUs (AMD EPYC, Intel Xeon).", "r²SCAN response to a field in VASP, 4 runs (99 to 101 atoms): 889 to 4,479 s each on 16 vCPUs (AMD EPYC, Intel Xeon).", "r²SCAN+rVV10 force constants in VASP, 4 runs (99 to 101 atoms): 404 to 680 s each on 16 vCPUs (AMD EPYC, Intel Xeon).", "r²SCAN+rVV10 elastic constants in VASP, 6 runs (99 to 101 atoms): 658 to 1,236 s each on 16 vCPUs (AMD EPYC, Intel Xeon).", "HSE06 levels in VASP, 4 runs (99 to 101 atoms): 158 to 187 s each on 16 vCPUs (AMD EPYC, Intel Xeon).", "r²SCAN optical spectrum in VASP, 4 runs (99 to 101 atoms): 426 to 767 s each on 16 vCPUs (AMD EPYC, Intel Xeon)."]}